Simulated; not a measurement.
{"subject": "Diffusion of one Mo adatom on Cu(100) with a quarter monolayer of N", "series": ["Adatoms on Cu(100) with a quarter monolayer of N, in which the adatom changes", "Mo adatoms on Cu(100), with a quarter monolayer of an adsorbate, in which the adsorbate changes"], "substrate": "The cell has Cu₈₀N₄ and one adatom, in 10.07 × 10.07 Å at 90°, and is 23.9 Å high. It was cut from the fcc crystal (a = 3.561 Å in r²SCAN+rVV10), with close-packed rows along x, and its lowest 32 atoms are held. The added element's arrangement is a chosen model, p(2×2) and begun in the fourfold hollows, and wasn't compared with others, such as mixed, clustered or misfitted ones. The clean slab was relaxed in each semilocal method, also from one random shake, which found nothing lower by over 0.02 eV. No other reconstruction was tried, whatever the real face does.", "method": {"r²SCAN+rVV10": "Plane-wave PAW in the DFT code, with a cutoff of 510 eV (the middle of a smooth one), 3 × 3 k-points centred on Γ, Gaussian smearing of 0.15 eV extrapolated to zero, and a dipole correction. Spin is collinear, with a free moment. Each site and saddle is converged to 0.03 eV/Å on DFT's own forces, and each saddle's DFT curvature along its path is negative or nearly zero, unless a doubt says otherwise. Forces had an SCF tolerance of 1e-6 eV an atom, which is looser than the default. Each energy had the default, and the program's search for lower electronic states.", "PBEsol": "Converged in the same way at its own lattice constant (+0.1%), with a cutoff of 510 eV. Its points began at r²SCAN+rVV10's, and it had no search of its own for other sites or paths.", "RPBE": "Converged in the same way at its own lattice constant (+3.2%), with a cutoff of 510 eV. Its points began at r²SCAN+rVV10's, and it had no search of its own for other sites or paths.", "search": "The learned potential PET-MAD-S v1.6.0 and then PET-OMat-S v1.0.0, corrected to this case's 34 r²SCAN+rVV10 points, proposed the structures. From 9 unlike places it found 4 sites and traced 9 paths between sites. Exchange with the surface's atoms isn't covered. Every energy here is DFT's, but which sites a saddle joins, and the stability of each point in other directions, rest on that corrected potential.", "left_out": "The energies have no zero-point or thermal part, and no spin–orbit coupling. The cell is neutral, and the surface has no defects but those named."}, "known_errors": ["No measurement on a strained, capped, alloyed or partly covered metal was compared. Against 87 measured barriers on flat faces, mostly of metals, r²SCAN+rVV10's median error is 26% (0.08 eV), more often too high than too low, which misses our mark of 20%. Between cases that share an adatom or a substrate and differ by over 0.1 eV, it has the right order in 169 of 186 pairs, with a mean error of 47% of the mean difference. The measurements have errors too, and those of different laboratories sometimes differ severalfold. On the 67 that all three have, the median errors are 25% in r²SCAN+rVV10, 26% in PBEsol and 19% in RPBE.", "Against 26 measured adsorption energies of metal atoms, nearly all on metals, r²SCAN+rVV10's median error is 26% (0.53 eV; always guessing the measured median gives 15%), and it binds too strongly in 21. That misses our mark of 10%.", "A harder search from other starts, begun on another potential, was made for 24 random cases of this sort. It changed none of 31 barriers by over 0.03 eV, and 2 more had a value in only one of the searches. Rearranged structures are only met by chance, and it met one over 0.1 eV below the usual search's lowest in 1 of those cases. In one its lowest site was 1.6 eV (20%) higher.", "In 15 random cases on flat metals, two more layers with a finer k-mesh and more vacuum changed barriers by a mean of 0.01 eV (2% of their mean size) and at most 0.03 eV, and adsorption energies by a mean of 0.04 eV (1% or less of their mean size) and at most 0.14 eV. In 1 case the larger cell gave no barrier. In one more the two cells' lowest sites were unlike structures, 2.8 eV apart.", "In 11 random cases on flat metals, a wider cell changed barriers by a mean of 0.01 eV (3% of their mean size) and at most 0.07 eV, and adsorption energies by a mean of 0.04 eV (1% of their mean size) and at most 0.11 eV. In one more the two cells' lowest sites were unlike structures, 1.1 eV apart."], "meanings": "An adsorption energy is from the clean slab and the free atom, and is negative where the atom binds. A barrier for hopping is the highest saddle on the lowest route that was found from the adatom's lowest site to a copy of it, less that site's energy. A structure counts as rearranged, and not as a site, if an atom of the slab has left its place, or if the adatom lies over 2 Å below where it would touch the slab from above (by covalent radii). The capping N isn't counted in that height, so a site may lie between the caps or under them. At a site the N may have moved to the next hollow, but not off the slab.", "doubts": ["Some of these results are doubtful; see the notes after them."], "energies_eV": {"barrier for hopping, in the easiest direction": {"r²SCAN+rVV10": 1.252, "PBEsol": 1.393, "RPBE": 1.528}, "adsorption energy": {"r²SCAN+rVV10": -4.739, "PBEsol": -5.736, "RPBE": -5.009}, "adsorption energy in the rearranged structure": {"r²SCAN+rVV10": -4.881}}, "agreement_between_methods": ["The barrier for hopping spans 0.276 eV among these 3 methods, or 20% of their mean size.", "The adsorption energy spans 0.997 eV among these 3 methods, or 19% of their mean size.", "They agree on the sign of each energy that more than one of them gives."], "rates_per_second": {"about": "At 25, 100, 250 and 400 °C, for crossing one copy of that saddle from the site that its barrier counts from, by transition-state theory with no tunnelling or recrossing. The prefactors haven't been checked against measurements, and an error of 0.1 eV in a barrier changes a rate 49-fold at 25 °C and 5.6-fold at 400 °C.", "hopping, in the easiest direction": {"prefactor": "6.2e12, 7.8e12, 1.1e13, 1.4e13 (assumed to be kT/h, so these rates may be tenfold off or more)", "r²SCAN+rVV10": "4.3e-9, 9.6e-5, 9.5e0, 5.9e3", "PBEsol": "1.8e-11, 1.2e-6, 4.1e-1, 5.2e2", "RPBE": "9.2e-14, 1.8e-8, 2.1e-2, 5.1e1", "fastest_over_slowest": "4.6e4, 5.3e3, 4.6e2, 1.2e2"}}, "routes_in_r²SCAN+rVV10": {"barrier for hopping, in the easiest direction": "Routes of this height span the whole plane. On the corrected potential one of them has 6 moves, of 1.4, 1.2, 0.5, 0.5, 1.2 and 1.4 Å, and advances by (5.0, 0.0) Å."}, "sites_and_saddles_in_r²SCAN+rVV10": {"lowest site": {"nearest_neighbours_A": "2 N at 1.76, 2 Cu at 2.56", "height_over_the_clean_slab's_outermost_atom_A": 1.58, "most_displaced_atom_of_the_slab": "N, by 1.52 Å, with its neighbours 1 Mo at 1.76 Å", "adatom's_Bader_charge_e": 1.35, "adatom's_Hirshfeld_moment_muB": 0.67, "cell's_moment_muB": 0.78, "change_in_the_work_function_eV": -0.64, "atoms_around_the_adatom_A": "Mo 0.00 0.00 0.00; N -1.39 -0.92 -0.56; N 1.39 -0.92 -0.56; Cu 1.38 0.30 -2.14; Cu -1.39 0.30 -2.13; Cu 1.34 -2.27 -1.94; Cu -1.34 -2.27 -1.94; Cu 1.22 2.71 -1.96; Cu -1.22 2.71 -1.96; Cu 0.00 -1.01 -3.84; Cu 0.00 1.51 -3.80"}, "saddle of the hop": {"energy_over_the_lowest_site_eV": 1.252, "nearest_neighbours_A": "1 N at 1.72, 1 Cu at 2.49, 1 Cu at 2.57", "height_over_the_clean_slab's_outermost_atom_A": 1.38, "most_displaced_atom_of_the_slab": "N, by 1.29 Å, with its neighbours 1 Mo at 1.72 Å", "adatom's_Bader_charge_e": 0.94, "adatom's_Hirshfeld_moment_muB": 1.99, "cell's_moment_muB": 2.25, "change_in_the_work_function_eV": -0.66, "adatom's_rough_share_of_the_motion_along_the_path": 0.36, "atoms_around_the_adatom_A": "Mo 0.00 0.00 0.00; N -1.60 0.54 -0.36; Cu -0.72 1.27 -2.02; Cu -0.78 -1.45 -1.97; Cu 1.72 1.14 -1.78; Cu 1.67 -1.43 -1.77; N 3.01 -0.16 -1.28; Cu 0.51 -0.13 -3.68; Cu -3.16 1.05 -1.69; Cu -3.29 -1.44 -1.92; Cu -0.70 3.68 -1.88"}, "other site 1": {"energy_over_the_lowest_site_eV": 0.765, "nearest_neighbours_A": "1 N at 1.71, 2 Cu at 2.49", "height_over_the_clean_slab's_outermost_atom_A": 1.34, "most_displaced_atom_of_the_slab": "N, by 1.74 Å, with its neighbours 1 Mo at 1.71 Å", "adatom's_Bader_charge_e": 0.94, "adatom's_Hirshfeld_moment_muB": 1.72, "cell's_moment_muB": 1.84, "change_in_the_work_function_eV": -0.63, "atoms_around_the_adatom_A": "Mo 0.00 0.00 0.00; N 0.00 1.69 -0.24; Cu -1.29 -0.94 -1.91; Cu 1.29 -0.94 -1.91; Cu 1.30 1.65 -1.74; Cu -1.30 1.65 -1.74; Cu 0.00 0.38 -3.60; Cu -1.29 -3.36 -1.78; Cu 1.29 -3.36 -1.78"}, "other site 2": {"energy_over_the_lowest_site_eV": 1.232, "nearest_neighbours_A": "1 N at 1.71, 2 Cu at 2.48", "height_over_the_clean_slab's_outermost_atom_A": 1.42, "most_displaced_atom_of_the_slab": "N, by 1.40 Å, with its neighbours 1 Mo at 1.71 Å", "adatom's_Bader_charge_e": 0.93, "adatom's_Hirshfeld_moment_muB": 2.0, "cell's_moment_muB": 2.13, "change_in_the_work_function_eV": -0.69, "atoms_around_the_adatom_A": "Mo 0.00 0.00 0.00; N -1.42 -0.88 -0.36; Cu -0.27 1.35 -2.07; Cu -0.30 -1.38 -2.04; Cu 2.09 -1.20 -1.74; Cu 2.15 1.34 -1.80; Cu -2.78 -1.24 -1.74; Cu -2.75 1.29 -1.95; N 3.50 0.05 -1.45; Cu 0.98 0.00 -3.72; Cu -1.56 -0.01 -3.72; Cu -0.25 3.73 -1.87"}, "rearranged structure": {"energy_over_the_lowest_site_eV": -0.142, "nearest_neighbours_A": "2 N at 1.80, 1 Cu at 2.41, 1 Cu at 2.59", "height_over_the_clean_slab's_outermost_atom_A": 1.39, "most_displaced_atom_of_the_slab": "N, by 2.49 Å, with its neighbours 1 Mo at 1.80, 1 Cu at 1.94 Å", "adatom's_Bader_charge_e": 1.31, "adatom's_Hirshfeld_moment_muB": 0.82, "cell's_moment_muB": 0.88, "change_in_the_work_function_eV": -0.62, "atoms_around_the_adatom_A": "Mo 0.00 0.00 0.00; N 1.47 -0.89 -0.53; N -1.51 -0.81 -0.56; Cu -0.07 0.89 -2.24; Cu -0.07 -1.83 -1.83; Cu 2.37 0.58 -1.76; Cu -2.48 0.60 -1.76; Cu 2.49 -1.92 -1.77; Cu -2.58 -1.90 -1.76; Cu -0.17 3.19 -1.82; Cu 1.20 -0.59 -3.71; Cu -1.34 -0.60 -3.73"}}, "clean_surface": {"work_function_eV": {"r²SCAN+rVV10": 5.04, "PBEsol": 5.04, "RPBE": 4.76}, "top_layer's_d_band_centre_from_the_Fermi_level_eV": {"r²SCAN+rVV10": {"Cu": -2.86}}}, "free_atom": {"moment_muB": {"r²SCAN+rVV10": 6.0, "PBEsol": 6.0, "RPBE": 6.0}}, "notes_on_the_results": {"doubts": ["The search in r²SCAN+rVV10 ended with a site or path that DFT hadn't converged and that might change a barrier.", "The search met a structure in which the atom has gone beneath the surface, or displaced or reacted with its atoms, and which is 0.14 eV lower in r²SCAN+rVV10. So any barriers are those of a metastable adatom, and the barrier to that structure, which wasn't calculated, may be lower."]}, "run_times": ["r²SCAN+rVV10 relaxation of a bulk metal in the DFT code (1 atoms): 8 s on 8 vCPUs (AMD EPYC).", "r²SCAN+rVV10 relaxation of a clean slab (84 atoms): 502 s on 16 vCPUs (AMD EPYC).", "search for sites and paths on the learned potential PET-MAD-S v1.6.0 (85 atoms): 874 s on 8 vCPUs (AMD EPYC).", "r²SCAN+rVV10 single points that steer the search in the DFT code, 9 runs (85 atoms): 274 to 1,239 s each on 16 vCPUs (AMD EPYC, Intel Xeon, Intel Xeon 6975P-C, Intel Xeon Platinum 8488C).", "search for sites and paths on the learned potential PET-OMat-S v1.0.0, corrected to the DFT points so far, 5 runs (85 atoms): 351 to 437 s each on 8 vCPUs (AMD EPYC).", "r²SCAN+rVV10 points that settle a minimum, and its search for lower states, in the DFT code, 4 runs (85 atoms): 620 to 1,451 s each on 16 vCPUs (AMD EPYC, AMD EPYC 9755, Intel Xeon).", "r²SCAN+rVV10 points that settle a saddle, and its search for lower states, in the DFT code, 3 runs (85 atoms): 451 to 1,987 s each on 16 vCPUs (AMD EPYC, Intel Xeon, Intel Xeon 6975P-C).", "r²SCAN+rVV10 single point of a clean slab, with the search for lower states, in the DFT code (84 atoms): 523 s on 16 vCPUs (AMD EPYC).", "r²SCAN+rVV10 states of a free atom in the DFT code (1 atoms): 32 s on 8 vCPUs (AMD EPYC).", "PBEsol relaxation of a bulk metal in the DFT code (1 atoms): 7 s on 8 vCPUs (AMD EPYC).", "PBEsol relaxation of a clean slab, 2 runs (84 atoms): 21 to 296 s each on 16 vCPUs (AMD EPYC).", "PBEsol single point of a clean slab, with the search for lower states, in the DFT code (84 atoms): 490 s on 16 vCPUs (AMD EPYC).", "PBEsol states of a free atom in the DFT code (1 atoms): 13 s on 8 vCPUs (AMD EPYC).", "PBEsol points that settle a minimum, and its search for lower states, in the DFT code (85 atoms): 623 s on 16 vCPUs (AMD EPYC).", "PBEsol points that settle a saddle, and its search for lower states, in the DFT code (85 atoms): 1,164 s on 16 vCPUs (Intel Xeon).", "RPBE relaxation of a bulk metal in the DFT code (1 atoms): 6 s on 8 vCPUs (AMD EPYC).", "RPBE relaxation of a clean slab, 2 runs (84 atoms): 31 to 371 s each on 16 vCPUs (AMD EPYC).", "RPBE single point of a clean slab, with the search for lower states, in the DFT code (84 atoms): 537 s on 16 vCPUs (AMD EPYC).", "RPBE states of a free atom in the DFT code (1 atoms): 12 s on 8 vCPUs (AMD EPYC).", "RPBE points that settle a minimum, and its search for lower states, in the DFT code (85 atoms): 829 s on 16 vCPUs (AMD EPYC 9R45).", "RPBE points that settle a saddle, and its search for lower states, in the DFT code (85 atoms): 772 s on 16 vCPUs (AMD EPYC)."]}